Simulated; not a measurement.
{"property": "capture of carriers at a defect's level", "host": "Hf₀.₅Zr₀.₅O₂ in hafnia's polar orthorhombic form, with Hf and Zr in alternate (001) planes", "formula": "HfZrO4", "space_group": "Pc", "defect": "Ta on a site of Hf next to a vacancy of O", "symbol": "Ta_Hf–v_O", "level": "(-1/-2)", "lies_on": "site 1 of O's 4 kinds (1 Hf and 2 Zr at a mean 2.11 Å in the crystal)", "method": "Every value is calculated by DFT, and not measured, in our plane-wave PAW DFT code. Each is under its method's name: the screened hybrid HSE06; DD-r²SCAN, which is r²SCAN with a share of 1/ε∞ = 0.205 of unscreened exact exchange; the middle-range hybrid HISS; or plain r²SCAN, whose gap is too narrow. The cell has 144 sites, on r²SCAN's lattice, with one mean-value k-point and smooth cutoffs centred on 510 eV (HSE06 and HISS) and 540 eV (DD-r²SCAN and r²SCAN). Each charge's start came from a search of many sites, shapes and spins in r²SCAN and HSE06, on an earlier build. HSE06 relaxed those starts. To find two states that a downhill path joins, one charge's structure is then given the other charge and relaxed. Each method relaxed both states at those spins, and followed each along the line through the minima, with closed shells kept unpolarised. Lower electronic states were searched for at both minima's structures, and not at the other points. The points take a looser SCF tolerance than the default, which moved a test's energy by under 0.2 meV. Where the carrier leaves its orbital on the defect, the difference of the two curves is extended as a straight line. Levels have Kumagai and Oba's correction (Phys. Rev. B 89, 195205), and count from that method's own band edges. The ions beyond the cell are added, as a second vibration that a point charge displaces, to the relaxation energies, Huang–Rhys factors, light, barriers and cross-sections. Cross-sections follow Alkauskas, Yan and Van de Walle (Phys. Rev. B 90, 075202), on each method's anharmonic curves. All take HSE06's electron–phonon coupling with the bands within 26 meV of the edge, uncorrected for the cell's charge, and a point charge's Sommerfeld factor at HSE06's harmonic mean mass. That analysis is by our own code. There is no spin–orbit coupling, dispersion term, vibrational entropy or narrowing of the gap by vibrations.", "lab_check": {"result": "This kind missed most of the marks that were set before it was compared with measurements. Only its levels passed. The figures are HSE06's, mostly for Si, Ge and GaN, and no gate oxide or silicon nitride was checked.", "levels": "Passed in HSE06 and DD-r²SCAN, and missed in the other two. 55 of 57 were found, and missed by 0.13 eV on average (10% of the gap), and by up to 0.67. DD-r²SCAN's missed by 0.13, HISS's by 0.18 and r²SCAN's by 0.28. Differences within a host missed by 0.14 eV, which is 90% of their mean size, though those over 0.2 eV had the right sign in 93% of pairs. The only three in oxides (Ga₂O₃ and ZnO) were all about 0.4 eV too shallow (34 to 71% of their depth). HSE06's gaps of GaN and AlN are 8% too narrow, and the other hybrids' 5 to 16% too wide. Oxides' gaps may be further off.", "relaxation_energies": "Missed. 20 were too large by 0.17 eV on average (53% of the measured mean), as an offset and not a factor, and the other hybrids' were larger still. In GaN about 0.07 eV of that comes from how the measured ones are defined. Changes within a host were good to 28%, and those over 0.1 eV had the right sign in 96% of pairs. Ten phonon energies were 37% too low, largely as they leave out the ions beyond the cell.", "light": "Missed. All 16 energies were too low, by 0.45 eV on average (17%; DD-r²SCAN's missed by 12% and HISS's by 11%) and by up to 1.3 in ZnO, though changes over 0.2 eV within a host all had the right sign. Ten widths in GaN were within 11% on average, but their order was unreliable.", "cross_sections": "Missed badly. 30 of 44 got a value. The 16 that release under three times their relaxation energy were off by a median factor of 10, and by up to 10⁵. The other 14 were off by a median factor of about 6,000, and by up to 10¹⁰ or more, nearly all too low, as were all 7 at attractive centres.", "barriers": "Missed. The cross-sections' own had a value for only 11, which missed by 0.02 eV on average, or as much as their size. Of the 16 classical barriers on the curves, 8 were under 0.1 eV, and the rest were 0.12 to 2.3 eV. So a high barrier or a small cross-section here doesn't show that the real capture is slow."}, "known_error": "A random sample, of 69 levels of 25 defects, was repeated in HSE06 in a cell about twice as large, at one k-point. In gaps over 2 eV the levels moved by 0.3% of the gap on average, the relaxation energies by 1.5% of their mean and the barriers by 5% of theirs. In narrower gaps those were 1.3%, 7% and 27%, the last mostly in a few cases. Cross-sections typically moved under twofold, but at worst by over 10⁵ (in Ge). By the later, fuller set of those repeats, about one in nine distances between the minima, and one in seven Huang–Rhys factors, moved by 10% or more. Searching 26 crossings in all coordinates changed their barriers by about 20% of their mean, and lowered 5 by over 0.1 eV. In a small cell, VASP's HSE06 repeated 172 sums of the two relaxation energies to 0.3% of their mean in the wider gaps, and to 0.5% in the narrower. In one more it ended in another electronic state, and was 55% higher. A barrier that rests on an extended curve is rough. Searching 61 defects again, with three times the random moves, found a lower state at 7 of their 183 stable charges (4%).", "definitions": "Q is the mass-weighted distance along the straight line from the higher charge's minimum (x = 0) to the lower's (x = 1). A charge's relaxation energy is its energy at the other's structure above its own minimum. Its phonon energy is from the cell's curvature along Q about that minimum, and its Huang–Rhys factor counts the phonons in its relaxation. A barrier on the curves is the least classical energy at which the two states meet, with the carrier at its band's edge. Tunnelling or a crossing off the line can make a real activation energy far lower, and a repulsive centre's field adds to it. Marcus's is (released − λ)²/4λ, for the mean relaxation energy λ, where the two are within twofold. A capture is inverted if it releases more than the final charge's relaxation energy. Light's energies are vertical ones, between the level and that band's edge. They're given where they lie in the gap and both charges keep the carrier on the defect, and don't show that it glows. A width is at half height, for a Gaussian. It takes one vibration along the line for all those in the cell, and so is narrower than they would give wherever soft and stiff ones both take part. A cross-section is for direct capture by many phonons alone, into one final structure, and is the coefficient over √(3kT/m), with the density-of-states mass. It leaves out capture through excited or hydrogen-like states, other vibrations, Auger capture and light, so a real one can be far larger. The carrier is taken to be in its band, though many oxides trap holes by themselves. A host's atom between the sites, with an empty site beside it, has sometimes just swung aside by about 1 Å, with its bonds whole. A small v is a vacancy.", "notes_with_values_in_HSE06_unless_they_name_another_method": ["In this host HSE06 traps a hole with no defect, about 0.35 eV from its band's edge. So a defect binds one only by as much as its level is deeper than that.", "Some of these results are doubtful; see the notes after them."], "band_gap_eV": {"HSE06": 5.62, "DD-r²SCAN": 6.33, "HISS": 6.49, "r²SCAN": 4.47}, "level_above_valence_band_eV": {"HSE06": 4.65, "DD-r²SCAN": 5.01, "HISS": 5.35, "r²SCAN": 3.83}, "distance_between_the_minima_u½Å": {"HSE06": 2.14, "DD-r²SCAN": 2.15, "HISS": 2.11, "r²SCAN": 2.14}, "longest_move_of_an_atom_Å": {"HSE06": 0.15, "DD-r²SCAN": 0.16, "HISS": 0.15, "r²SCAN": 0.14}, "part_of_each_relaxation_energy_from_ions_beyond_the_cell_eV": 0.29, "states": [{"charge": -1, "net_spin_μB": 0, "structure_in_HSE06": "One Ta lies 0.73 Å from a 7-fold site of Hf, with 5 O at 1.99 to 2.31 Å and 1 Zr at 2.89 Å. A 3-fold site of O is empty, 1.49 Å from the Ta.", "relaxation_energy_eV": {"HSE06": 0.9, "DD-r²SCAN": 0.94, "HISS": 0.95, "r²SCAN": 0.86}, "phonon_energy_meV": {"HSE06": 33, "DD-r²SCAN": 34, "HISS": 35, "r²SCAN": 32}, "Huang_Rhys_factor": {"HSE06": 22.0, "DD-r²SCAN": 22.0, "HISS": 22.0, "r²SCAN": 21.0}}, {"charge": -2, "net_spin_μB": 1, "structure_in_HSE06": "One Ta lies 0.77 Å from a 7-fold site of Hf, with 5 O at 2.04 to 2.38 Å and 1 Zr at 2.83 Å. A 3-fold site of O is empty, 1.43 Å from the Ta.", "relaxation_energy_eV": {"HSE06": 0.84, "DD-r²SCAN": 0.88, "HISS": 0.9, "r²SCAN": 0.78}, "phonon_energy_meV": {"HSE06": 32, "DD-r²SCAN": 33, "HISS": 34, "r²SCAN": 31}, "Huang_Rhys_factor": {"HSE06": 21.0, "DD-r²SCAN": 21.0, "HISS": 21.0, "r²SCAN": 19.0}}], "electron_capture": {"reaction": "Ta_Hf–v_O(-1) + e⁻ → Ta_Hf–v_O(-2)", "centre": "repulsive", "energy_released_eV": {"HSE06": 0.97, "DD-r²SCAN": 1.32, "HISS": 1.15, "r²SCAN": 0.64}, "barrier_on_the_curves_eV": {"HSE06": 0.01, "DD-r²SCAN": 0.06, "HISS": 0.02, "r²SCAN": 0.01}, "Marcus's_barrier_eV": {"HSE06": 0.0, "DD-r²SCAN": 0.05, "HISS": 0.01, "r²SCAN": 0.01}, "emitted_light_eV": {"HSE06": 0.13, "DD-r²SCAN": 0.44, "HISS": 0.25}, "absorbed_light_that_frees_the_carrier_eV": {"HSE06": 1.87, "DD-r²SCAN": 2.26, "HISS": 2.1, "r²SCAN": 1.5}, "direct_multiphonon_cross_section_at_300_K_cm²": {"HSE06": 1.1e-17, "DD-r²SCAN": 2.9e-18, "HISS": 7.3e-18, "r²SCAN": 9.1e-18}, "its_range_among_the_hybrids_in_decades": 0.6, "in_HSE06": {"coupling_eV_per_u½Å": 0.0073, "coupling_taken_at": "Ta_Hf–v_O(-2)", "Sommerfeld_factor_at_300_K": 0.015, "coefficient_at_300_K_cm³_per_s": 9.3e-11, "cross_section_cm²": {"150 K": 3.3e-18, "450 K": 1.7e-17}, "its_activation_energy_near_300_K_eV": 0.03}}, "hole_capture": {"reaction": "Ta_Hf–v_O(-2) + h⁺ → Ta_Hf–v_O(-1)", "centre": "attractive", "energy_released_eV": {"HSE06": 4.65, "DD-r²SCAN": 5.01, "HISS": 5.35, "r²SCAN": 3.83}, "barrier_rests_on_an_extended_curve_in": "HSE06, DD-r²SCAN, HISS and r²SCAN", "barrier_on_the_curves_eV": {"HSE06": "over 2.5", "DD-r²SCAN": "over 2.5", "HISS": "over 2.5", "r²SCAN": "over 2.5"}, "Marcus's_barrier_eV": {"HSE06": "over 2.5", "DD-r²SCAN": "over 2.5", "HISS": "over 2.5", "r²SCAN": "over 2.5"}, "emitted_light_eV": {"HSE06": 3.75, "DD-r²SCAN": 4.07, "HISS": 4.4, "r²SCAN": 2.96}, "its_width_at_0_K_eV": {"HSE06": 0.5, "DD-r²SCAN": 0.51, "HISS": 0.51, "r²SCAN": 0.49}, "absorbed_light_that_frees_the_carrier_eV": {"HSE06": 5.49, "DD-r²SCAN": 5.9, "HISS": 6.25}, "doubts_on_the_cross_section": "In HSE06 the capture releases over three times its relaxation energy, where one vibration gives far too little, and other routes usually take over. An attractive centre often captures much faster through its hydrogen-like states.", "direct_multiphonon_cross_section_at_300_K_cm²": {"HSE06": "under 1e-24", "DD-r²SCAN": "under 1e-24", "HISS": "under 1e-24", "r²SCAN": "under 1e-24"}, "in_HSE06": {"coupling_eV_per_u½Å": 0.0009, "coupling_taken_at": "Ta_Hf–v_O(-1)", "Sommerfeld_factor_at_300_K": 18.0}}, "agreement_between_methods": {"the_level_lies": {"in the gap's upper half": "HSE06, DD-r²SCAN, HISS and r²SCAN"}, "the_lower_barrier_on_the_curves_is": {"the electron's": "HSE06, DD-r²SCAN, HISS and r²SCAN"}, "the_electron's_capture_is": {"inverted": "HSE06, DD-r²SCAN and HISS", "not inverted": "r²SCAN"}, "the_hole's_capture_is": {"inverted": "HSE06, DD-r²SCAN, HISS and r²SCAN"}, "range_of_λ_among_the_hybrids_as_percent_of_its_mean": 6}, "atoms_in_HSE06": {"orbital_that_takes_the_carrier": "By Löwdin's projections at x = 0.5 and one k-point, which can make like atoms differ, it has 57% on Ta1 (mostly d), 11% on Zr1 (mostly d) and 6% on Zr2 (mostly d), and 2% on the half of the atoms that is furthest from the defect.", "bonds_and_near_distances_that_change_most_Å_from_-1_to_-2": ["Zr2–Ta1 3.202 → 3.058", "Zr3–O2 2.292 → 2.149", "Zr2–Zr1 3.639 → 3.529", "O2–Ta1 2.011 → 2.116", "O5–Ta1 2.307 → 2.380", "O8–Hf1 2.266 → 2.331", "Zr2–O7 2.096 → 2.159", "Zr1–Ta1 2.893 → 2.830"], "shortest_distances_between_a_vacancy's_neighbours_Å": ["Zr–Ta 2.89 → 2.83 (3.72 in the perfect crystal)", "Zr–Ta 3.20 → 3.06 (3.42 in the perfect crystal)", "Zr–Zr 3.64 → 3.53 (3.76 in the perfect crystal)"], "columns": "atom | place at x = 0, in Å from the defect's middle | move to x = 1, in Å | moments at x = 0 and 1, in μB | Bader charges likewise", "nearest_atoms": ["Ta1 | -0.28 -0.24 -0.65 | 0.04 -0.01 0.06 | 0.00 0.61 | 1.59 1.28", "Zr1 | -0.43 1.87 1.33 | 0.02 -0.06 0.01 | 0.00 0.08 | 2.27 2.18", "O1 | -1.21 0.85 -2.04 | 0.05 0.05 0.04 | 0.00 0.02 | -1.35 -1.36", "O2 | 1.36 0.20 -1.72 | 0.02 0.00 -0.14 | 0.00 0.03 | -1.37 -1.38", "O3 | -1.61 -1.73 0.06 | -0.02 -0.02 0.01 | 0.00 0.01 | -1.38 -1.38", "O4 | 0.98 -1.89 0.05 | -0.02 -0.07 -0.01 | 0.00 0.02 | -1.40 -1.40", "Zr2 | 2.10 -0.75 1.44 | -0.06 0.02 -0.04 | 0.00 0.08 | 2.52 2.44", "O5 | -2.06 0.73 0.45 | -0.06 0.03 0.01 | 0.00 0.03 | -1.40 -1.40", "O6 | 2.83 0.97 0.70 | 0.07 0.01 0.01 | 0.00 0.02 | -1.38 -1.39", "Hf1 | 2.33 1.94 -1.11 | -0.04 -0.06 0.03 | 0.00 0.01 | 2.74 2.70", "Zr3 | 2.01 -0.81 -3.67 | -0.01 0.02 0.01 | 0.00 0.01 | 2.74 2.74", "O7 | 3.46 -1.76 2.67 | 0.00 0.01 -0.01 | 0.00 0.01 | -1.38 -1.39", "O8 | 3.67 3.29 0.11 | 0.01 0.01 0.01 | 0.00 0.00 | -1.38 -1.38"]}, "curves_in_HSE06": {"columns": "x | Q in u½Å | the cell's energy in eV above its own minimum, of Ta_Hf–v_O(-1) | of Ta_Hf–v_O(-2). Brackets mark a point that the curve leaves out, as one charge's electrons are changing their state there or before it, and a dash one that wasn't obtained.", "points": ["-2.10 | -4.49 | 2.586 | –", "-1.52 | -3.26 | 1.392 | –", "-0.99 | -2.12 | 0.596 | (1.670)", "-0.48 | -1.02 | 0.139 | 1.174", "0.00 | 0.00 | 0.000 | 0.556", "0.25 | 0.54 | 0.038 | 0.316", "0.50 | 1.07 | 0.154 | 0.142", "0.75 | 1.61 | 0.347 | 0.036", "1.00 | 2.14 | 0.616 | 0.000", "1.49 | 3.20 | 1.369 | 0.144", "2.01 | 4.30 | 2.440 | 0.609", "2.51 | 5.38 | (3.784) | 1.416", "3.02 | 6.47 | – | 2.620"]}, "host_crystal": {"primitive_cell_Å": ["0.0000 5.0511 0.0000", "-0.0077 0.0000 5.0781", "5.2654 0.0000 -0.0080"], "supercell_matrix": [[-2, 1, -1], [1, -2, -1], [-1, -2, 1]], "nearest_image_Å": 12.5, "means_over_directions_in_r²SCAN": {"optical_permittivity": 4.88, "static_permittivity": 23.6, "mean_longitudinal_optical_phonon_meV": 83}, "masses_of_one_band_and_valley_in_HSE06": {"electron": {"density_of_states": 1.8, "harmonic_mean": 1.8}, "hole": {"density_of_states": 2.5, "harmonic_mean": 1.7}}}, "notes_on_the_results": {"notes_with_values_in_HSE06_unless_they_name_another_method": ["This Ta_Hf–v_O(-1) lies 0.22 eV above the lowest that was found at that charge, which lies on site 4 of O's 4 kinds (2 Hf and 2 Zr at a mean 2.19 Å in the crystal). The level between the two charges' lowest states, which needs a change of site, is at 4.87 eV from the valence band's edge.", "At the other charge's structure Ta_Hf–v_O(-1) has a lower electronic state than the one whose values are given: by 0.10 eV in HSE06 (net spin 2 μB), 0.22 eV in DD-r²SCAN (net spin 2 μB), 0.18 eV in HISS (net spin 2 μB) and 0.13 eV in r²SCAN (net spin 2 μB)."]}, "run_times": ["HSE06 relaxation and search for lower electronic states in our DFT code, 4 runs (143 atoms): 35 to 57 s each on one H100.", "HSE06 in our DFT code: both charges' relaxations, the points of both curves, and the searches for lower electronic states (143 atoms): 281 s on one H100.", "HSE06 relaxation of the perfect supercell, and band edges in the primitive cell, in our DFT code (144 atoms): 24 s on one H200.", "HSE06 electron–phonon couplings with the band edges in our DFT code (143 atoms): 152 s on one H100.", "DD-r²SCAN in our DFT code: both charges' relaxations, the points of both curves, and the searches for lower electronic states (143 atoms): 359 s on one H100.", "DD-r²SCAN relaxation of the perfect supercell, and band edges in the primitive cell, in our DFT code (144 atoms): 24 s on one H200.", "HISS in our DFT code: both charges' relaxations, the points of both curves, and the searches for lower electronic states (143 atoms): 332 s on one H100.", "HISS relaxation of the perfect supercell, and band edges in the primitive cell, in our DFT code (144 atoms): 34 s on one H200.", "r²SCAN in our DFT code: both charges' relaxations, the points of both curves, and the searches for lower electronic states (143 atoms): 1,643 s on 32 vCPUs (AMD EPYC 9755).", "r²SCAN relaxation of the perfect supercell, and band edges in the primitive cell, in our DFT code (144 atoms): 17 s on 32 vCPUs (AMD EPYC)."]}